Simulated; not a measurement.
{"formula": "Ge3N4", "space_group": "P6_3/m", "property": "point defect", "of": {"defect": "N on Ge's site"}, "method": {"name": "DD-RSH-CAM supercell at one k-point, with the atoms held where r²SCAN left them after a search in PBEsol, and corrected for its size", "program": "VASP 6.6.1, with our DFT code for the band gap and the permittivities, and pydefect 0.10.1 for the correction", "known_error": "This sort of defect wasn't checked systematically, but donors' levels deeper than 0.1 eV were 0.4 eV from measured ones on average, and anion vacancies' 0.2 eV."}, "notes": ["Charges from +1 to −3 were calculated, in a supercell of 84 atoms whose images lie 10.1 Å apart. There, at one mean-value k-point, away from Γ, VASP relaxed 19 defect structures with PBEsol, and then, with r²SCAN, the best at each charge that the defect held. A relaxation stops, often at its first step in the second functional, once it is predicted to gain under 4 meV more in the first or 8 meV in the second, and that gain is counted. One that runs out of steps may have up to 50 meV left. The size correction (after Kumagai and Oba) uses a static permittivity of 9.2 to 9.4 by axis.", "Only the nearest neighbours are listed, so longer bonds may be left out.", "The remaining notes are on the crystal's structure and ground state.", "The gap in r²SCAN is typically 20 to 30% too narrow, by our tests."], "caution": "Some of these results are doubtful; see the notes after them.", "structure": {"cell": {"a": 8.044, "c": 3.08}, "sites": [["Ge", "6h", 0.1714, 0.4063, 0.25], ["N", "2c", "1/3", "2/3", 0.25], ["N", "6h", 0.3306, 0.3028, 0.25]], "relaxed_in": "r²SCAN", "starting_structure": "a calculated one from the Materials Project"}, "values": {"host_band_gap_eV": 4.43, "stable_charges": [1, 0, -1, -2], "transition_levels": [{"charges": "+1/0", "above_valence_band_eV": 1.21, "below_conduction_band_eV": 3.21}, {"charges": "0/-1", "above_valence_band_eV": 2.52, "below_conduction_band_eV": 1.91}, {"charges": "-1/-2", "above_valence_band_eV": 3.01, "below_conduction_band_eV": 1.42}]}, "ground_state": {"method": "r²SCAN", "program": "our DFT code", "energy_above_hull_meV_per_atom": 0, "magnetic_order": "none"}, "notes_on_the_results": {"notes": ["VASP then ran DD-RSH-CAM on five of the defect's structures and on the perfect cell, with the atoms held. Those are the states that were stable in r²SCAN or might become so, and the hybrid hasn't tested any other charge. The valence-band top is the perfect cell's highest level, moved by r²SCAN's step from its k-point to the true top, and the gap of 4.4 eV is DD-RSH-CAM's by our DFT code. DD-RSH-CAM's share of exact exchange falls from 100% at short range to 21% at long range, which is the inverse of the crystal's electronic permittivity, and is half way between at 0.3 Å.", "As the Fermi level rises through the gap, the defect's charge goes from +1 to 0, then −1, then −2. (+1/0) lies 1.21 eV above the valence-band top and 3.21 eV below the conduction-band bottom. (0/−1) lies 2.52 eV above the valence-band top and 1.91 eV below the conduction-band bottom. (−1/−2) lies 3.01 eV above the valence-band top and 1.42 eV below the conduction-band bottom.", "Counting from the valence-band top, the study from r²SCAN's energies, in HSE06's gap of 3.7 eV, has (+1/0) at 0.99 eV; (0/−1) at 1.90 eV; (−1/−2) at 2.68 eV. That puts (+1/0) 2.71 eV, (0/−1) 1.80 eV and (−1/−2) 1.03 eV below HSE06's conduction-band bottom.", "At a charge of +1, it has 3 N at 1.35 to 1.39 Å, where Ge had 4 N at 1.84 Å (of which 1 N is now 2.50 Å away), and lies 0.6 Å off the site, and one Ge atom has moved 0.8 Å towards the defect's site. At a charge of 0, with one unpaired electron and 55% of the atoms' spin on one N, it has 3 N at 1.37 to 1.41 Å, where Ge had 4 N at 1.84 Å (of which 1 N is now 2.57 Å away), and lies 0.6 Å off the site, and one Ge atom has moved 0.9 Å towards the defect's site. At a charge of −1, it has 3 N at 1.37 to 1.53 Å, where Ge had 4 N at 1.84 Å (of which 1 N is now 2.83 Å away), and lies 0.9 Å off the site, and one Ge atom has moved 1.0 Å towards the defect's site. At a charge of −2, with one unpaired electron and 63% of the atoms' spin on one N, it has 2 N at 1.37 Å, where Ge had 4 N at 1.84 Å (of which 2 N are now 2.54 to 3.17 Å away), and lies 1.4 Å off the site, and one Ge atom has moved 1.1 Å towards the defect's site.", "At a charge of +1, DD-RSH-CAM leaves a force of 1.6 eV/Å, net of any in the perfect cell, on an atom, so that state might gain up to some tenths of an eV by relaxing."]}, "run_times": {"this_property": ["Our DFT code, r²SCAN DFPT permittivity and Born charges with their ground state (14 atoms, 144 k-points, further k-points of its own for the field's response): 13 s on 16 vCPUs (AMD EPYC).", "Our DFT code, RPA@r²SCAN dielectric matrix at one q-point with its ground state (14 atoms, 3 k-points, 720 empty bands, 150 eV screening cutoff): 8 s on 16 vCPUs (AMD EPYC).", "Our DFT code, DD-RSH-CAM single point (14 atoms, 72 k-points): 27 s on 16 vCPUs (AMD EPYC).", "Our DFT code, r²SCAN single point (14 atoms, 72 k-points): 7 s on 4 vCPUs (AMD EPYC).", "Our DFT code, HSE06 single point (14 atoms, 72 k-points): 19 s on 16 vCPUs (AMD EPYC).", "Our DFT code, r²SCAN single point with band energies (14 atoms, 160 k-points, bands at 4 k-points): 11 s on 4 vCPUs (AMD EPYC).", "Our DFT code, r²SCAN DFPT Γ-point phonons, permittivity and Born charges with their ground state (14 atoms, 144 k-points, further k-points of its own for the field's response): 40 s on 16 vCPUs (AMD EPYC).", "pydefect, finite-size charge corrections, 24 runs: 2 to 3 s each on 4 vCPUs (AMD EPYC), summing to 55 s.", "Its runs, timed or not, include those on the perfect crystal, and the semilocal search for the defect's structures."]}}